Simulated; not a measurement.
{"formula": "C8H4Cl2N2S2", "space_group": "P-1", "property": "relaxed structure and formation energy", "method": {"name": "r²SCAN+rVV10", "program": "dft", "known_error": "On molecular and organic crystals with hydrogen in our tests, none with a Hubbard U, it put 14 formation energies 0.1 eV per atom below their measured enthalpies, and made volumes 5% too small, on average. Its competing phases and elements may have used any of our builds. Put on one zero, their energies agreed within 0.13 meV per atom in nine of ten, but about one magnetic run in fifty ended in another state."}, "notes": ["The hull is built from a list of measured and predicted phases of these elements, in the same method. Most of those were relaxed by a learned potential and then loosely by DFT, which in a few left the potential's cell as it was.", "The formation energy leaves out zero-point energy, which matters with so much hydrogen.", "The cohesive energy is relative to free atoms, and not to free molecules.", "An organic compound can lie far above the hull and still keep, since its bonds change only over high barriers.", "The groups are judged by their atoms' distances, and leave out bonds to metals.", "A label such as C1 counts that element's sites, in the structure's order.", "The formation energy is relative to graphite, H₂ molecules, N₂ molecules, orthorhombic S₈ and Cl₂ molecules.", "Our list of phases has no other structure of this formula, so none was compared."], "caution": "Some of these results are doubtful; see the notes after them.", "structure": {"cell": {"a": 5.607, "b": 11.504, "c": 15.963, "alpha": 71.63, "beta": 90.24, "gamma": 89.99}, "sites": [["C", "2i", 0.0189, 0.2294, 0.2363], ["C", "2i", 0.0323, 0.3503, 0.9238], ["C", "2i", 0.0966, 0.1644, 0.0243], ["C", "2i", 0.097, 0.7921, 0.9415], ["C", "2i", 0.1432, 0.6738, 0.004], ["C", "2i", 0.1787, 0.251, 0.9421], ["C", "2i", 0.1969, 0.1448, 0.5638], ["C", "2i", 0.2222, 0.7895, 0.7891], ["C", "2i", 0.2425, 0.1668, 0.4647], ["C", "2i", 0.233, 0.8548, 0.8599], ["C", "2i", 0.339, 0.3411, 0.5988], ["C", "2i", 0.3326, 0.7307, 0.3155], ["C", "2i", 0.358, 0.2149, 0.6043], ["C", "2i", 0.444, 0.8263, 0.3438], ["C", "2i", 0.4668, 0.6274, 0.3494], ["C", "2i", 0.4928, 0.1608, 0.445], ["H", "2i", 0.0111, 0.1699, 0.5693], ["H", "2i", 0.1447, 0.1003, 0.4419], ["H", "2i", 0.1774, 0.2571, 0.4252], ["H", "2i", 0.1676, 0.9486, 0.832], ["H", "2i", 0.2155, 0.0471, 0.599], ["H", "2i", 0.3076, 0.6995, 0.8135], ["H", "2i", 0.3201, 0.841, 0.7302], ["H", "2i", 0.4218, 0.8607, 0.8752], ["N", "2i", 0.2123, 0.2473, 0.2546], ["N", "2i", 0.1857, 0.4248, 0.5582], ["N", "2i", 0.3038, 0.5905, 0.0072], ["N", "2i", 0.3058, 0.8412, 0.5697], ["S", "2i", -0.0044, 0.4857, 0.8423], ["S", "2i", 0.2186, 0.5584, 0.57], ["S", "2i", 0.2973, 0.4679, 0.092], ["S", "2i", 0.4785, 0.4809, 0.3455], ["Cl", "2i", 0.0871, 0.753, 0.2493], ["Cl", "2i", 0.2258, 0.0245, 0.0681], ["Cl", "2i", 0.3396, 0.9729, 0.3115], ["Cl", "2i", 0.4114, 0.2287, 0.8804]], "relaxed_in": "r²SCAN+rVV10", "before_relaxation": {"source": "a measured one from the Crystallography Open Database", "space_group": "P-1", "cell": {"a": 5.699, "b": 11.841, "c": 16.163, "alpha": 72.67, "beta": 89.88, "gamma": 88.61}, "sites": [["C", "2i", 0.0069, 0.2326, 0.2308], ["C", "2i", 0.0317, 0.3443, 0.9254], ["C", "2i", 0.0864, 0.166, 0.0244], ["C", "2i", 0.1027, 0.7883, 0.9444], ["C", "2i", 0.1438, 0.6747, 0.0059], ["C", "2i", 0.1711, 0.2478, 0.9442], ["C", "2i", 0.1999, 0.1523, 0.5593], ["C", "2i", 0.2333, 0.7816, 0.7965], ["C", "2i", 0.2416, 0.1827, 0.4628], ["C", "2i", 0.244, 0.8445, 0.8648], ["C", "2i", 0.339, 0.3381, 0.6007], ["C", "2i", 0.3438, 0.7357, 0.3147], ["C", "2i", 0.3572, 0.2159, 0.6037], ["C", "2i", 0.4526, 0.8265, 0.3449], ["C", "2i", 0.4715, 0.6361, 0.346], ["C", "2i", 0.4883, 0.1711, 0.4417], ["H", "2i", 0.0379, 0.1718, 0.569], ["H", "2i", 0.1501, 0.131, 0.4396], ["H", "2i", 0.1872, 0.2634, 0.4352], ["H", "2i", 0.1879, 0.9255, 0.8398], ["H", "2i", 0.2239, 0.0677, 0.5852], ["H", "2i", 0.3085, 0.7041, 0.8189], ["H", "2i", 0.3212, 0.8258, 0.7463], ["H", "2i", 0.4065, 0.8468, 0.8818], ["N", "2i", 0.188, 0.2486, 0.249], ["N", "2i", 0.1898, 0.4205, 0.5609], ["N", "2i", 0.3019, 0.5918, 0.0091], ["N", "2i", 0.3202, 0.8357, 0.5731], ["S", "2i", 0.0045, 0.4766, 0.8464], ["S", "2i", 0.2274, 0.5493, 0.5747], ["S", "2i", 0.2861, 0.4735, 0.0916], ["S", "2i", 0.4792, 0.4935, 0.3411], ["Cl", "2i", 0.1021, 0.7607, 0.2485], ["Cl", "2i", 0.2142, 0.03, 0.0694], ["Cl", "2i", 0.3473, 0.9692, 0.3153], ["Cl", "2i", 0.4044, 0.2195, 0.8863]]}}, "values": {"formation_energy_eV_per_atom": 0.1, "energy_above_hull_meV_per_atom": 368, "cohesive_energy_eV_per_atom": 4.87, "band_gap_eV": 1.37, "gap_is_direct": true, "least_direct_gap_eV": 1.37, "density_g_per_cm3": 1.79, "volume_Å3_per_atom": 13.57, "magnetic_order": "none", "covalent_groups_of_non_metals_per_formula_unit": {"C8H4Cl2N2S2": 1}, "dimensions_of_bonding": 0, "is_polar": false, "nearest_neighbours_Å": {"C–H": 1.09, "C–N": 1.16, "C–C": 1.36, "N–S": 1.62, "C–Cl": 1.7, "C–S": 1.7}, "neighbours": {"C1 and C16": "1 N at 1.16 Å and 1 C at 1.45 Å (N–C–C 178°)", "C2 and C15": "2 C at 1.36 to 1.48 Å (107° apart) and 1 S at 1.70 to 1.71 Å", "C3, C6, C12 and C14": "2 C at 1.36 to 1.45 Å (107 to 112° apart) and 1 Cl at 1.70 Å", "C4 and C13": "3 C at 1.37 to 1.49 Å", "C5 and C11": "1 N at 1.30 Å and 2 C at 1.43 to 1.48 Å", "C7, C8, C9 and C10": "2 H at 1.09 Å (106 to 108° apart) and 2 C at 1.45 to 1.54 Å (C–C–C 113 to 114°)", "H1, H2, H3, H4, H5, H6, H7 and H8": "1 C at 1.09 Å", "N1 and N4": "1 C at 1.16 Å", "N2 and N3": "1 C at 1.30 Å and 1 S at 1.62 Å (C–N–S 117°)", "S1 and S4": "1 C at 1.70 to 1.71 Å and 1 S at 2.11 to 2.12 Å (C–S–S 91°)", "S2 and S3": "1 N at 1.62 Å and 1 S at 2.11 to 2.12 Å (N–S–S 98°)", "Cl1, Cl2, Cl3 and Cl4": "1 C at 1.70 Å"}, "lowest_mixture_of_other_formulas": [{"formula": "C", "share_of_atoms": 0.444}, {"formula": "NH4Cl", "space_group": "P-43m", "share_of_atoms": 0.333, "formation_energy_eV_per_atom": -0.706, "structure_is_from": "the Materials Project"}, {"formula": "S2Cl2", "space_group": "Fdd2", "share_of_atoms": 0.111, "formation_energy_eV_per_atom": -0.269, "structure_is_from": "the Materials Project"}, {"formula": "N2", "space_group": "P4_2/mnm", "share_of_atoms": 0.056, "formation_energy_eV_per_atom": -0.047, "structure_is_from": "the Materials Project"}, {"formula": "S", "share_of_atoms": 0.056}], "energy_above_that_mixture_meV_per_atom": 368}, "measured": ["Measured at an unlisted temperature: a = 5.699 Å, b = 11.841 Å, c = 16.163 Å, α = 72.67°, β = 89.88° and γ = 88.61° (Journal of Organic Chemistry, 2005; COD 4020624). The relaxed volume is 6.1% smaller. In the measured cell, the relaxed fractional coordinates put every atom but H within 0.19 Å of its measured place, and every H within 0.36 Å. A measured place of H is often rough, above all where it was found with X-rays, which hardly see H and put it too near the atom that it is bonded to. One C atom's nearest N in the measured crystal lies at 1.11 Å, and in the relaxed one those two lie 1.16 Å apart. Either the calculation or the measurement may be at fault, since published coordinates are often much less sure than the cell."], "notes_on_the_results": {"notes": ["DFT reaches this structure both by itself and after a learned potential has taken the relaxation's first steps. No distortion of lower symmetry was looked for, except any that an order of spins or orbitals brings, so the crystal may be unstable against one.", "Its volume ends 6% smaller than in the measured structure from which it began. The calculation leaves out thermal and zero-point expansion.", "The strongest bonds, judged by their lengths, form separate C₈H₄N₂S₂Cl₂ groups, and the shortest contact between those is H–N at 2.56 Å. Between atoms other than H it is N–S at 2.94 Å.", "No moments survive from a start with parallel spins.", "The band gap is direct, at the zone-boundary point k = (0, 0.5, 0). The valence bands are as high at Γ, to within 0.01 eV. Here k is in the reciprocal axes of the conventional cell.", "In our tests on crystals of molecules, so narrow a gap in r²SCAN+rVV10 was typically 25 to 40% narrower than HSE06's, which may itself be too narrow."]}, "run_times": {"relaxation_and_ground_state": ["The learned potential PET-MAD, first guess at the structure, which DFT may not use (72 atoms): 35 s on 4 vCPUs (Intel Xeon).", "r²SCAN+rVV10 single point, 2 runs (72 atoms, 12 k-points, spin-polarised): 31 s each on 16 vCPUs (Intel Xeon).", "r²SCAN+rVV10 relaxation, 4 runs (72 atoms): from 37 s (8 k-points, 9 steps) to 54 s (12 k-points, 13 steps) on 16 vCPUs (Intel Xeon), summing to 3.1 min.", "r²SCAN+rVV10 single point with band energies, 2 runs (72 atoms, 12 k-points): 63 s (bands at 86 k-points) and 68 s (bands at 44 k-points) on 16 vCPUs (Intel Xeon).", "Together these used 1.7 vCPU-hours."]}}